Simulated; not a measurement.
{"formula": "AgNO3", "space_group": "P2_12_12", "property": "effective masses", "method": {"name": "r²SCAN without spin–orbit coupling or phonons, as the bare bands' conductivity masses, averaged over each edge's carriers at 300 K", "program": "The DFT code and BoltzTraP2 26.3.1", "known_error": "We have no test on bands as narrow as its holes', whose masses depend strongly on the functional, and whose real carriers often hop as small polarons, while in our tests the electrons' masses of 12 semiconductors were 8% off HSE06's."}, "notes": ["A carrier's mass is the harmonic mean over directions.", "The distance to the next band is the least at one k-point, among the states within 0.1 eV of the edge.", "Coordinates of k are in the reciprocal axes of the conventional cell.", "The remaining notes are on the crystal's structure and ground state.", "r²SCAN puts Cu's and Ag's filled d levels too high, so such a compound's gap is typically 0.8 to 1.5 eV too narrow, and can close."], "caution": "Some of these results are doubtful; see the notes after them.", "values": {"electron_mass_mₑ": 2.4, "electron_masses_by_direction_mₑ": {"along c": 1.6, "along a": 2.8, "along b": 4.0}, "electron_density_of_states_mass_mₑ": 4.0, "effective_density_of_conduction_states_at_300_K_per_cm3": 2e+20, "conduction_bottom_at": "near k = (0.31, 0, 0)", "distance_to_the_next_conduction_band_eV": 0.02, "hole_mass_mₑ": 4.4, "hole_masses_by_direction_mₑ": {"along a": 3.3, "along c": 4.1, "along b": 6.9}, "hole_density_of_states_mass_mₑ": 6.5, "effective_density_of_valence_states_at_300_K_per_cm3": 4.1e+20, "valence_top_at": "zone-boundary point k = (0, 0, 0.5)", "distance_to_the_next_valence_band_eV": 0.0}, "structure": {"cell": {"a": 3.885, "b": 6.47, "c": 5.237}, "sites": [["Ag", "2a", 0, 0, 0.2063], ["N", "2b", 0, 0.5, 0.2873], ["O", "2b", 0, 0.5, 0.5278], ["O", "4c", 0.1747, 0.3682, 0.1681]], "relaxed_in": "r²SCAN", "starting_structure": "a calculated one from the Alexandria database"}, "ground_state": {"method": "r²SCAN", "program": "dft", "energy_above_hull_meV_per_atom": 26, "magnetic_order": "none"}, "notes_on_the_results": {"notes": ["HSE06 puts the valence top near k = (0.32, 0, 0), so the holes' masses may differ from these.", "The remaining notes are on the crystal's structure and ground state.", "The crystal lies 26 meV per atom above another structure of this formula, one from the Materials Project in space group Pbca."]}, "run_times": {"this_property": ["r²SCAN single point with band energies (10 atoms, 72 k-points, bands at 81 k-points): 26 s on 4 vCPUs (Intel Xeon).", "r²SCAN single point with band energies, 4 runs (10 atoms, 72 k-points): from 4 s (bands at 275 k-points) to 16 s (bands at 320 k-points) on 16 vCPUs, summing to 38 s.", "BoltzTraP2, band interpolation and Boltzmann transport (10 atoms, 6 bands, 566 irreducible k-points): 8 s on 4 vCPUs (Intel Xeon).", "Together these used 12 vCPU-minutes."]}}